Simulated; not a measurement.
{"formula": "AcTaS4", "space_group": "I4_1/amd", "property": "orbital make-up of the electronic states", "method": {"name": "r²SCAN+rVV10, with Löwdin's projections of the states", "program": "our DFT code", "known_error": "In our tests on 61 crystals, our DFT code and VASP agreed within 0.05 eV on a centre and 1 point on a share nine times in ten, but another choice of orbitals often changes a share by 10 to 60% of itself, and typically moves a centre by 0.1 eV, or by 0.3 for an early metal's d and 0.7 for a metal's p."}, "notes": ["Our DFT code projects the states on free atoms' orbitals, made orthogonal by Löwdin's method, and our own script averages over energy, so counts and shares are approximate.", "A shell's centre is the mean energy of the middle 80% of its filled states, over all its element's atoms, and its marks are the means around their 10% and 90% points. Its count includes its share of the bonds, so a formally empty shell has one too.", "The shares of the highest filled and the lowest empty state are means over any states that are degenerate with them. Those within 0.3 eV can differ, since a flatter band nearby can outweigh that state.", "The rest of the states lies in shells that aren't named, such as most elements' outer s, or in no orbital, as between the atoms. Most metals' empty p shells aren't projected on, so their neighbours' counts and shares take in part of that weight.", "The d shell of Ac is wide enough to take in part of the neighbours' states, so its weight in the filled states can be too high.", "The f shell of Ac is empty in the free atom, so its count is mixed in from other states, and its weight in the filled states depends much on the projection.", "These states are calculated without spin–orbit coupling, which would split Ta 5d.", "The remaining notes are on the crystal's structure and ground state.", "The gap in r²SCAN+rVV10 is typically 20 to 30% too narrow, by our tests."], "values": {"filled_shells": {"Ac 6d": {"electrons_per_atom": 1.8, "centre_eV": null, "lower_mark_eV": null, "upper_mark_eV": -1.0}, "Ac 5f": {"electrons_per_atom": 0.5, "centre_eV": -2.84, "lower_mark_eV": -11.4, "upper_mark_eV": -0.6}, "Ta 5d": {"electrons_per_atom": 3.6, "centre_eV": null, "lower_mark_eV": null, "upper_mark_eV": -1.6}, "S 3p": {"electrons_per_atom": 4.6, "centre_eV": -1.86, "lower_mark_eV": -3.4, "upper_mark_eV": -0.5}}, "shares_within_0.3_eV_of_the_valence_band_top_percent": {"S 3p": 96, "Ac 5f": 2, "Ac 6d": 1, "the rest": 1}, "shares_within_0.3_eV_of_the_conduction_band_bottom_percent": {"Ta 5d": 57, "Ac 6d": 29, "S 3p": 8, "Ac 5f": 2, "the rest": 4}, "shares_of_the_highest_filled_state_percent": {"S 3p": 99, "the rest": 1}, "shares_of_the_lowest_empty_state_percent": {"Ta 5d": 60, "Ac 6d": 33, "S 3p": 4, "the rest": 3}}, "structure": {"origin_choice": 2, "cell": {"a": 9.494, "c": 7.923}, "sites": [["Ac", "4a", 0, 0.75, 0.125], ["Ta", "4b", 0, 0.25, 0.375], ["S", "16h", 0, 0.0641, 0.1969]], "relaxed_in": "r²SCAN+rVV10", "starting_structure": "a calculated one from the Alexandria database"}, "ground_state": {"method": "r²SCAN+rVV10", "program": "our DFT code", "energy_above_hull_meV_per_atom": 44, "magnetic_order": "none"}, "notes_on_the_results": {"notes": ["Part of Ac 6d lies far down, among the s bands, which pull its lower mark down to −11.6 eV, and can pull its centre too, which comes out at −3.88 eV, so neither is given as a value.", "Part of Ta 5d lies far down, among the s bands, which pull its lower mark down to −8.6 eV, and can pull its centre too, which comes out at −2.81 eV, so neither is given as a value.", "Energies are from the valence-band top, and states are counted down to −12 eV, or −17 for Ac 6d, Ta 5d and S 3p. A shell may have gaps between its marks, so its centre is a mean and needn't be a level. Weight in a distant band can pull a mark far out, and the centre too."]}, "run_times": {"this_property": ["Our DFT code, r²SCAN+rVV10 single point with density of states (12 atoms, 4×4×4 k-mesh, 9×9×9 k-mesh for the density of states): 21 s on 16 vCPUs (Intel Xeon)."]}}